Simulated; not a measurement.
{"formula": "C14H10Br2HgN4S2", "space_group": "C2/c", "property": "refractive index and optical absorption", "method": {"name": "r²SCAN+rVV10 by independent particles, moved to HSE06's gap, without excitons, local fields, phonons or spin–orbit coupling", "program": "dft", "known_error": "In our tests on 54 crystals with direct gaps over 1.2 eV, it missed the refractive index measured below the gap by 3% on average, while Abbe numbers were about a quarter too high, and absorption near the edge was often only half the measured."}, "notes": ["Local fields would lower the index and the absorption most for light polarised perpendicular to its chains. If p, d or f levels of Hg form a band edge, spin–orbit coupling mixes them, which can brighten a weak or forbidden transition, though not one that parity forbids, and can shrink the spread between polarisations.", "The onsets share the error of HSE06's gap. In our tests on 150 semiconductors to which it gave 1 to 4 eV, HSE06 missed the measured gap by 0.3 eV on average, and was up to about 1 eV too narrow in ionic ones.", "The remaining notes are on the crystal's structure and ground state.", "The gap in r²SCAN+rVV10 is typically 20 to 30% too narrow, by our tests."], "structure": {"cell": {"a": 16.165, "b": 12.366, "c": 9.738, "beta": 117.42}, "sites": [["Hg", "4e", 0, 0.2438, 0.25], ["C", "8f", 0.031, 0.0943, 0.827], ["C", "8f", 0.0598, 0.1957, 0.8986], ["C", "8f", 0.1035, 0.4842, 0.2308], ["C", "8f", 0.1473, 0.3387, 0.1338], ["C", "8f", 0.1556, 0.4457, 0.6906], ["C", "8f", 0.2043, 0.4022, 0.095], ["C", "8f", 0.207, 0.4872, 0.6212], ["N", "8f", 0.0303, 0.2888, 0.8252], ["N", "8f", 0.0976, 0.3782, 0.2003], ["H", "8f", 0.0569, 0.0197, 0.8915], ["H", "8f", 0.0659, 0.4855, 0.7903], ["H", "8f", 0.1552, 0.3601, 0.7129], ["H", "8f", 0.2435, 0.3654, 0.0421], ["H", "8f", 0.2485, 0.4345, 0.5881], ["S", "8f", 0.1387, 0.1972, 0.0979], ["Br", "8f", 0.1307, 0.1789, 0.5072]], "relaxed_in": "r²SCAN+rVV10", "starting_structure": "a measured one from the Crystallography Open Database"}, "values": {"refractive_index_at_long_wavelengths": 1.88, "electronic_permittivity": 3.54, "refractive_index_at_589_nm": 1.94, "refractive_index_at_589_nm_by_polarisation": {"along a": 1.84, "along b": 1.99, "perpendicular to the ab plane": 2.01}, "birefringence_at_long_wavelengths": 0.138, "birefringence_at_589_nm": 0.169, "abbe_number": 19, "onset_of_direct_absorption_at_1_per_μm_eV": 3.85, "onset_above_band_gap_eV": 0.07, "onset_of_direct_absorption_at_10_per_μm_eV": 4.18, "direct_absorption_at_589_nm_per_μm": 0, "efficiency_of_an_ideal_solar_cell_0.5_μm_thick_by_direct_absorption_percent": 0.2}, "ground_state": {"method": "r²SCAN+rVV10", "program": "dft", "energy_above_hull_meV_per_atom": 319, "magnetic_order": "none"}, "notes_on_the_results": {"notes": ["Every transition is moved up by 0.85 eV, which makes the least direct gap 3.85 eV, as in HSE06. The band gap in HSE06 is 3.78 eV, and without phonons nothing is absorbed between the two.", "The transition across r²SCAN+rVV10's least direct gap, at Γ, is weak: its Kane energy 2|p|²/m is 0.10 eV, as a mean over polarisations. That is summed over the 2 transitions within about 0.03 eV of the lowest. The first transition at that point whose mean Kane energy is 1 eV or more lies 0.76 eV higher.", "Some polarisation reaches 1 per μm at 3.85 eV, and at 4.03 eV all of them do, a spread of 0.19 eV. The first polarisation lies along b and the last along a, 90° apart.", "Up to 11 eV, the mean ε₂, smoothed by 0.1 eV, has peaks of 3.0 at 5.0 eV, 4.2 at 5.7 eV, 4.1 at 6.4 eV and 2.7 at 9.5 eV."]}, "run_times": {"this_property": ["HSE06 single point with band energies (66 atoms, 12 k-points, bands at 3 k-points): 39 s on 32 vCPUs (AMD EPYC).", "r²SCAN+rVV10 single point with independent-particle optics (66 atoms, 24 k-points, 12-point k-mesh for the optics, 320 bands, k·p interpolation between the k-points): 76 s on 16 vCPUs (AMD EPYC).", "r²SCAN+rVV10 single point with independent-particle optics (66 atoms, 24 k-points, 1 k-point for the optics, 100 empty bands): 39 s on 16 vCPUs (AMD EPYC).", "Together these used 51 vCPU-minutes."]}}